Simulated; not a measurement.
{"formula": "Ba8Sb5Cl", "space_group": "I-4", "property": "orbital make-up of the electronic states", "method": {"name": "r²SCAN+rVV10, with Löwdin's projections of the states", "program": "our DFT code", "known_error": "In our tests on 61 crystals, our DFT code and VASP agreed within 0.05 eV on a centre and 1 point on a share nine times in ten, but another choice of orbitals often changes a share by 10 to 60% of itself, and typically moves a centre by 0.1 eV, or by 0.3 for an early metal's d and 0.7 for a metal's p."}, "notes": ["Our DFT code projects the states on free atoms' orbitals, made orthogonal by Löwdin's method, and our own script averages over energy, so counts and shares are approximate.", "A shell's centre is the mean energy of the middle 80% of its filled states, over all its element's atoms, and its marks are the means around their 10% and 90% points. Its count includes its share of the bonds, so a formally empty shell has one too.", "Energies are from the valence-band top, and states are counted down to −17 eV. A shell may have gaps between its marks, so its centre is a mean and needn't be a level. Weight in a distant band can pull a mark far out, and the centre too.", "The shares of the highest filled and the lowest empty state are means over any states that are degenerate with them. Those within 0.3 eV can differ, since a flatter band nearby can outweigh that state.", "The rest of the states lies in shells that aren't named, such as most elements' outer s, or in no orbital, as between the atoms. Most metals' empty p shells aren't projected on, so their neighbours' counts and shares take in part of that weight.", "The empty d shell of Ba is projected on for the shares, and not for the counts.", "The d shell of Ba is wide enough to take in part of the neighbours' states, so its weight in the filled states can be too high.", "These states are calculated without spin–orbit coupling, which would split Ba 5p and Sb 5p.", "The remaining notes are on the crystal's structure and ground state.", "Without spin–orbit coupling, a narrow gap in r²SCAN+rVV10 of a compound of Sb, Te, Hg or Tl can be too wide as well as too narrow.", "With spin–orbit coupling a gap in r²SCAN+rVV10 is usually too narrow, so it needn't be nearer the real one than the gap without."], "values": {"filled_shells": {"Ba 5p": {"electrons_per_atom": 6.0, "centre_eV": -13.54, "lower_mark_eV": -13.9, "upper_mark_eV": -13.3}, "Sb 5s": {"electrons_per_atom": 1.8, "centre_eV": -7.73, "lower_mark_eV": -8.1, "upper_mark_eV": -7.6}, "Sb 5p": {"electrons_per_atom": 5.0, "centre_eV": -0.95, "lower_mark_eV": -1.7, "upper_mark_eV": -0.3}, "Cl 3p": {"electrons_per_atom": 5.8, "centre_eV": -4.95, "lower_mark_eV": -5.0, "upper_mark_eV": -4.9}}, "shares_within_0.3_eV_of_the_valence_band_top_percent": {"Sb 5p": 73, "Ba 5d": 22, "the rest": 4}, "shares_within_0.3_eV_of_the_conduction_band_bottom_percent": {"Ba 5d": 88, "Sb 5p": 3, "Sb 5s": 1, "the rest": 8}, "shares_of_the_highest_filled_state_percent": {"Sb 5p": 77, "Ba 5d": 17, "Cl 3p": 1, "the rest": 5}, "shares_of_the_lowest_empty_state_percent": {"Ba 5d": 87, "Sb 5s": 2, "Sb 5p": 1, "the rest": 11}}, "structure": {"cell": {"a": 10.369, "c": 10.441}, "sites": [["Ba", "8g", 0.0727, 0.1771, 0.301], ["Ba", "8g", 0.074, 0.3175, 0.9357], ["Sb", "2a", 0, 0, 0], ["Sb", "8g", 0.1279, 0.2482, 0.6206], ["Cl", "2c", 0, 0.5, 0.25]], "relaxed_in": "r²SCAN+rVV10", "starting_structure": "a calculated one from the Alexandria database"}, "ground_state": {"method": "r²SCAN+rVV10", "program": "our DFT code", "energy_above_hull_meV_per_atom": 17, "magnetic_order": "none"}, "notes_on_the_results": {"notes": ["The highest energy at which Ba 5p holds most of the states is −13.24 eV, and the next band begins 5.00 eV above that."]}, "run_times": {"this_property": ["Our DFT code, r²SCAN+rVV10 single point with density of states, 2 runs (14 atoms, 4×4×4 k-mesh, 8×8×8 k-mesh for the density of states): 52 to 63 s each on 16 vCPUs (AMD EPYC).", "Of these, the runs added for the analysis of the shells (methods run: r²SCAN+rVV10) used 17 vCPU-minutes.", "Of these, the runs added for the analysis of the band edges (methods run: r²SCAN+rVV10) used 14 vCPU-minutes.", "A calculation may also rest on runs that weren't added for it."]}}